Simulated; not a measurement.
{"formula": "Ca2ZnN2", "space_group": "I4/mmm", "property": "orbital make-up of the electronic states", "method": {"name": "r²SCAN, with Löwdin's projections of the states", "program": "our DFT code", "known_error": "In our tests on 61 crystals, our DFT code and VASP agreed within 0.05 eV on a centre and 1 point on a share nine times in ten, but another choice of orbitals often changes a share by 10 to 60% of itself, and typically moves a centre by 0.1 eV, or by 0.3 for an early metal's d and 0.7 for a metal's p."}, "notes": ["Our DFT code projects the states on free atoms' orbitals, made orthogonal by Löwdin's method, and our own script averages over energy, so counts and shares are approximate.", "A shell's centre is the mean energy of the middle 80% of its filled states, over all its element's atoms, and its marks are the means around their 10% and 90% points. Its count includes its share of the bonds, so a formally empty shell has one too.", "What a shell has below the lowest energy that is counted, as in the 2s bands of N, O and F, is left out, so its count can be short.", "In our tests against measurement (in arXiv:1505.05245 and arXiv:2007.11150), r²SCAN put the d states of Zn and Cd 1.6 to 3.2 eV too high.", "Energies are from the valence-band top, and states are counted down to −12 eV, or −17 for Zn 3d. A shell may have gaps between its marks, so its centre is a mean and needn't be a level. Weight in a distant band can pull a mark far out, and the centre too.", "The shares of the highest filled and the lowest empty state are means over any states that are degenerate with them. Those within 0.3 eV can differ, since a flatter band nearby can outweigh that state.", "The empty d shell of Ca is projected on for the shares, and not for the counts.", "The d shell of Ca is wide enough to take in part of the neighbours' states, so its weight in the filled states can be too high."], "caution": "Some of these results are doubtful; see the notes after them.", "structure": {"cell": {"a": 3.572, "c": 12.503}, "sites": [["Ca", "4e", 0, 0, 0.3369], ["Zn", "2a", 0, 0, 0], ["N", "4e", 0, 0, 0.1456]], "relaxed_in": "r²SCAN", "starting_structure": "a measured one from the Crystallography Open Database"}, "values": {"filled_shells": {"Zn 3d": {"electrons_per_atom": 9.9, "centre_eV": -7.14, "lower_mark_eV": -7.3, "upper_mark_eV": -6.9}, "N 2p": {"electrons_per_atom": 4.8, "centre_eV": -1.84, "lower_mark_eV": -3.9, "upper_mark_eV": -0.8}}, "shares_within_0.3_eV_of_the_valence_band_top_percent": {"N 2p": 88, "Ca 3d": 6, "Zn 3d": 3, "the rest": 3}, "shares_within_0.3_eV_of_the_conduction_band_bottom_percent": {"Ca 3d": 44, "N 2p": 12, "the rest": 43}, "shares_of_the_highest_filled_state_percent": {"N 2p": 91, "Ca 3d": 4, "Zn 3d": 3, "the rest": 2}, "shares_of_the_lowest_empty_state_percent": {"Ca 3d": 42, "N 2p": 11, "the rest": 46}}, "ground_state": {"method": "r²SCAN", "program": "our DFT code", "energy_above_hull_meV_per_atom": 0, "magnetic_order": "none"}, "notes_on_the_results": {"notes": ["The rest of the states lies in shells that aren't named, such as most elements' outer s, or in no orbital, as between the atoms. At the conduction-band bottom it is so large that the named shells are a poor description. Most metals' empty p shells aren't projected on, so their neighbours' counts and shares take in part of that weight.", "The remaining notes are on the crystal's structure and ground state.", "At its size, the gap in r²SCAN is typically 20 to 40% too narrow, by our tests, and can be under half the real one."]}, "run_times": {"this_property": ["Our DFT code, r²SCAN single point with density of states, 2 runs (5 atoms, 7×7×7 k-mesh, 16×16×16 k-mesh for the density of states): 14 to 15 s each on 4 vCPUs (AMD EPYC).", "Of these, the runs added for the analysis of the shells used 56 vCPU-seconds.", "Of these, the runs added for the analysis of the band edges used 60 vCPU-seconds."]}}